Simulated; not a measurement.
{"formula": "CaBi2Ta2O9", "space_group": "Cmc2_1", "property": "point defect", "of": {"defect": "Pb on Bi's site"}, "method": {"name": "r²SCAN supercell at one k-point, searched from several starting structures in PBEsol, relaxed in VASP, given its energies by single points in our DFT code, corrected for its size, and set against HSE06's band edges", "program": "VASP 6.6.1 for the supercells' structures, with our DFT code for their energies, our DFT code for the band edges and the permittivity, and pydefect 0.10.1 for the correction", "known_error": "Twenty-four acceptors' levels were 0.26 eV from measured ones on average, and mostly too deep; formation energies were 0.5 eV off for Schottky and Frenkel pairs, nearly all in halides, and a like calculation of neutral oxygen vacancies was 0.8 eV off. All those tests but the oxygen vacancies' had VASP's energies for the supercells, and not our DFT code's. The cells weren't relaxed again in our DFT code, which would usually change the energies only slightly. A capture's relaxation and emission peak are more sensitive to that."}, "notes": ["Charges from +1 to −1 were calculated, in a supercell of 112 atoms whose images lie 11.0 Å apart. There, at one mean-value k-point, away from Γ, VASP relaxed eight defect structures with PBEsol, and then, with r²SCAN, the best at each charge that the defect held. A relaxation stops, often at its first step in the second functional, once it is predicted to gain under 4 meV more in the first or 8 meV in the second, and that gain is counted. One that runs out of steps may have up to 50 meV left. The size correction (after Kumagai and Oba) uses a static permittivity of 55 to 68 by axis.", "Spin–orbit coupling is left out, and could move a level in the 6p shell of Pb by half an eV or more, though hardly one in its 6s shell.", "Only the nearest neighbours are listed, so longer bonds may be left out. In such a compound of Bi and Ta, HSE06's gap may be too wide as well as too narrow, and the levels' depths err with it. The edges' error also passes into the formation energies of charged states, and of those with a shallow or localised carrier.", "The remaining notes are on the crystal's structure and ground state.", "With spin–orbit coupling a gap in r²SCAN is usually too narrow, so it needn't be nearer the real one than the gap without."], "caution": "The crystal's structure or ground state is in some doubt; see the notes after the results.", "structure": {"cell": {"a": 25.101, "b": 5.435, "c": 5.491}, "sites": [["Ca", "4a", 0, 0.2447, 0], ["Bi", "8b", 0.1989, 0.2213, 0.0418], ["Ta", "8b", 0.0815, 0.2525, 0.4659], ["O", "4a", 0, 0.3274, 0.4297], ["O", "8b", 0.0615, 0.0371, 0.7342], ["O", "8b", 0.0858, 0.4483, 0.1515], ["O", "8b", 0.1543, 0.1722, 0.4522], ["O", "8b", 0.251, 0.484, 0.2635]], "relaxed_in": "r²SCAN", "starting_structure": "a measured one from the Crystallography Open Database"}, "values": {"host_band_gap_eV": 4.25, "stable_charges": [1, -1], "transition_levels": [{"charges": "+1/-1", "above_valence_band_eV": 1.27, "below_conduction_band_eV": 2.98}], "formation_energy_with_fermi_level_at_valence_band_top_eV": {"+1": -0.3, "0": 1.15, "-1": 2.25}, "formation_energy_with_fermi_level_in_mid_gap_eV": 0.12, "growth_for_these_energies": {"favours_the_defect": "most", "chemical_potentials_from_elements_at_0_K_eV": {"Pb": -1.4, "Bi": -1.72}, "in_equilibrium_with": ["O₂ gas at 1000 K and 1 bar", "solid Ca₂Ta₂O₇ (structure by analogy)", "solid PbO from the Materials Project", "solid Pb₁₄Ta₁₀O₃₉ (structure by analogy)"]}, "capture_of_a_carrier": {"charge_before": 0, "captures": "electron", "zero_phonon_line_eV": 3.15, "relaxation_energy_eV": 1.01, "mean_phonon_energy_meV": 53, "huang_rhys_factor": 19.0, "classical_barrier_to_nonradiative_capture_eV": 1.14, "emission_peak_if_radiative_eV": 2.14, "emission_width_at_300_K_eV": 0.62}}, "ground_state": {"method": "r²SCAN", "program": "our DFT code", "energy_above_hull_meV_per_atom": 0, "magnetic_order": "none"}, "notes_on_the_results": {"notes": ["Aligned by the mean electrostatic potential, HSE06's valence-band top lies 0.54 eV below r²SCAN's, and its conduction-band bottom 0.28 eV above r²SCAN's, whose gap is 3.43 eV with the supercell's settings. These values leave out spin–orbit coupling, which narrows the ground state's gap by 0.15 eV. Unless it is said below, a deep level stays put while those edges move, so its depth changes by that edge's shift.", "The formation energies and levels are from single points in our DFT code with r²SCAN, at the same k-point, on the structures that VASP relaxed: the perfect cell's and the defect's at charges of +1, 0 and −1, and also as the trapped hole distorts it. The elements' energies are our DFT code's too, as the chemical potentials are. The structures, the spins, the orbitals that decide which states count and the relaxation that follows a capture are VASP's. So are r²SCAN's own gap and band edges above.", "The level (+1/−1) takes more than one electron at once (negative U), and there the charge 0 lies 0.18 eV higher.", "At a charge of −1, it has 6 O at 2.40 to 2.71 Å, where Bi had 6 O at 2.17 to 2.57 Å. At a charge of +1, it has 6 O at 2.15 to 2.35 Å, where Bi had 6 O at 2.17 to 2.57 Å.", "At a charge of 0 the defect can capture an electron from the conduction-band bottom, which frees 3.15 eV. The atoms then move, by 4.5 amu^½ Å in mass-weighted distance, and give 1.01 eV to phonons, so the emission peaks at 2.14 eV. Of that relaxation, 0.30 eV is the correction for the cell's size, mostly for the ions' polarisation beyond it. The motion and its forces are only those within the cell. By the forces that set off that motion, the phonons' mean energy is 53 meV, and so the Huang–Rhys factor is 19. That makes the band 0.55 eV wide at half its height in the cold, and 0.62 eV at 300 K. The two states' parabolas cross 1.1 eV up, which is the classical barrier to capture without light. Any error in HSE06's gap passes into these energies. This capture is at the level (0/−1), 1.10 eV above the valence-band top and 3.15 eV below the conduction-band bottom. That isn't among the levels above, since the state at a charge of 0 misses being stable by 0.18 eV where it comes nearest. In that state, with one unpaired electron and 55% of the atoms' spin on one Pb and two O, it has 6 O at 2.24 to 2.53 Å, where Bi had 6 O at 2.17 to 2.57 Å. Stiff modes rule the phonons' mean energy, so the Huang–Rhys factor is a lower bound. In our tests in GaN, this method's emission peaks were 0.15 to 0.9 eV too low.", "O₂ is taken as no richer than at 1000 K and 1 bar, and all else is at 0 K. With the Fermi level less than 0.30 eV above the valence-band top, or less than 2.00 eV below the conduction-band bottom, its energy is below zero, so it would form until it had pushed the Fermi level back.", "The remaining notes are on the crystal's structure and ground state.", "Learned potentials relaxed some other structures of this formula and put them higher, and DFT didn't calculate them, so one may still be lower.", "Without spin–orbit coupling, a wide gap in r²SCAN of an oxide of Bi is typically within about 10% of the measured edge of absorption."]}, "run_times": {"this_property": ["Our DFT code, r²SCAN single point, 6 runs: from 22 s (28 atoms, 36 k-points) to 3.2 min (112 atoms, 1 k-point, charged cell) on 4 vCPUs, summing to 9.3 min.", "Our DFT code, HSE06 single point with band energies (28 atoms, 20 k-points, bands at 2 k-points): 2.3 min on 16 vCPUs (AMD EPYC).", "Our DFT code, r²SCAN single point with band energies (28 atoms, 72 k-points, bands at 4 k-points): 21 s on 16 vCPUs (AMD EPYC).", "Our DFT code, r²SCAN single point with band energies (28 atoms, 72 k-points, bands at 14 k-points): 2.8 min on 4 vCPUs (Intel Xeon).", "Our DFT code, r²SCAN DFPT Γ-point phonons, permittivity and Born charges with their ground state (28 atoms, 36 k-points, further k-points of its own for the field's response): 5.5 min on 4 vCPUs (Intel Xeon 6975P-C).", "Our DFT code, r²SCAN DFPT Γ-point phonons with their ground state (28 atoms, 100 k-points): 2.7 min on 16 vCPUs (AMD EPYC).", "pydefect, finite-size charge corrections, 17 runs: 2 to 6 s each on 4 vCPUs (AMD EPYC), summing to 49 s.", "Its runs, timed or not, include those on the perfect crystal, and any on an element, but not those behind its hull of competing phases."]}}